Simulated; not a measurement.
{"material": "Dy on AlGaAs₂(001)", "family": "semiconductors under one contact", "design": {"semiconductor": "AlGaAs2", "face": "(001)", "contact": "Dy"}, "name": "Dy on AlGaAs₂(001)", "semiconductor": "AlGaAs2", "semiconductor_face": "(001)", "contact": "Dy", "contact_structure": "hcp", "contact_space_group": "P6_3/mmc", "spin": "none, so any magnetic order is left out", "terminating_element": null, "segregated_element": null, "method": "Periodic cells of alternating semiconductor and contact, each with two interfaces and its own orientation of the contact, which takes the strain. The learned potential PET-MAD chose each cell's endings and arrangement. Our DFT code then relaxed all but the semiconductor's middle in r²SCAN (PAW, 480 eV). A barrier joins r²SCAN's Fermi level to the bulk's HSE06 band edges through the electrostatic potential in that middle, with spin–orbit coupling in the valence edge. It and the interface energy are means of the cell's two interfaces. The interface energy is against the bulk semiconductor and the strained contact, whose strain energy is r²SCAN's, at the chemical potentials given, which are in the middle of any range that is left free, and against the pure element for any added atoms. What any stress in that crystal adds to their difference is taken out. The comparison with measurements doesn't test that strain energy. The interface energy with no reservoir has each cell at the potentials that favour it least, of those that the two crystals allow with the difference between the two mixed elements held as given. A relaxation has settled once its forces are under 0.12 eV/Å and the next step promises under 0.03 eV, or once they are under 0.35 eV/Å and two steps have gained under 0.03 eV.", "check_against_measurements": {"summary": "The calculated electron barriers were compared with 84 published values, for cleanly laid metals and a few silicides on 16 semiconductors, and their difference between two semiconductors under one contact was 0.42 eV off (root mean square), or 0.38 eV without two partly finished cases. Diamond, SiC, GaN and ZnO were then set aside, as their barriers had been 0.6 to 1.2 eV off in separate checks of changing the contact, and on the other eleven it was 0.30 eV off, against 0.58 eV for predicting none, with barriers that were 0.16 eV too low on average, and nearly 0.4 eV on ZnS, ZnTe and CdTe. The difference between two contacts on one III–V crystal was worse than predicting none, and so was that between two nitrides or other such compounds on Si or Ge. On Ge, counting a later comparison, six of the seven contacts that were calculated under 0.35 eV measure 0.49 to 0.60. The ordered alloys, InAs, GaSb, AlSb, AlP, BP, BAs, BeTe, CdSe, the polar faces of CdS, compound contacts on any of these but Si and Ge, hole barriers, interface energies and the effect of changing the face are unchecked.", "properties": {"electron barrier": {"bar": "missed, with an error in a change of 0.42 eV, against a bar of 0.40 and 1.50 for predicting no change, once two partly finished cases are counted", "least_change_taken_as_resolved": "0.45 eV"}}, "failed": {"a barrier's change between two contacts on one III–V crystal": "an error in a change of 0.22 eV, against a bar of 0.40 and 0.17 for predicting no change", "a barrier's change between two nitrides or other such compounds on Si or Ge": "an error in a change of 0.36 eV, against a bar of 0.40 and 0.26 for predicting no change"}}, "notes": ["arsenic's chemical potential is against its layers as r²SCAN relaxed them, which lie much further apart than in grey arsenic", "the 4f electrons of Dy are held in the core, as for a trivalent atom", "every interface is clean and at 0 K; the search lets the outer 3 to 4 Å of each crystal mix, which for a reactive metal can take up most or all of the contact, as that may be only 11 Å thick", "the search is short and can miss the lowest arrangement, and the barriers have no image lowering or band bending", "the k-mesh is shifted to leave out the zone's centre, so states at a band's very edge aren't sampled; a negative barrier means that the Fermi level lies in the band, and its size is rough", "VASP supplied the band edges' small steps from the k-mesh to the true extrema, and the spin–orbit shift", "the learned potential was given Y in place of Dy", "the two mixed elements' chemical potentials differ as the energies of formation of AlAs and GaAs do, or as nearly as the contact allows", "AlGaAs₂ is an ordered crystal, which stands for the alloy with equal parts", "a parent compound's calculated gap is 0.2 to 0.4 eV too narrow, so this crystal's is probably narrower than the real alloy's"], "caution": "Some of these results are doubtful; see the notes after them.", "electron_barrier_eV": 0.45, "hole_barrier_eV": 1.29, "hse06_band_gap_eV": 1.74, "interface_energy_J_per_m2": -2.92, "interface_energy_with_no_reservoir_J_per_m2": -2.57, "values_are": "means over the cells", "cells_without_a_result": 0, "barrier_standard_error_eV": 0.1, "barrier_standard_error_is": "from the 0.14 eV by which such a contact's cells usually scatter", "chemical_potentials_against_the_elements_eV": {"Al": -0.79, "Ga": -0.45, "As": -0.45, "Dy": 0.0}, "cells": [{"contact_face": "(10-10)", "contact_strains_percent": [-1.1, -3.7], "area_angstrom2": 96.7, "formula": "Al24As58Dy44Ga24", "electron_barrier_eV": 0.49, "hole_barrier_eV": 1.24, "interface_energy_J_per_m2": -3.02, "rough_electron_barriers_at_the_semiconductors_upper_and_lower_faces_from_the_field_in_its_middle_eV": [0.6, 0.39], "k_mesh": [4, 4, 1], "largest_force_eV_per_angstrom": 0.079, "relaxation_settled": true, "thickest_mixed_layer_angstrom": 7.4, "contact_atoms": 44, "contact_atoms_over_3.6_angstrom_from_the_semiconductors": 5, "structure_from_the_learned_potential": {"lattice_angstrom": [[4.015, 8.029, 0.0], [-8.029, 8.029, 0.0], [1.337, -0.13, 38.875]], "species": ["As", "Dy", "Dy", "Dy", "Dy", "Dy", "As", "Dy", "Dy", "Dy", "Dy", "As", "As", "Dy", "As", "Dy", "As", "As", "As", "Dy", "Dy", "Dy", "Dy", "Al", "Al", "Al", "Al", "Al", "Al", "As", "As", "As", "As", "As", "As", "Ga", "Ga", "Ga", "Ga", "Ga", "Ga", "As", "As", "As", "As", "As", "As", "Al", "Al", "Al", "Al", "Al", "Al", "As", "As", "As", "As", "As", "As", "Ga", "Ga", "Ga", "Ga", "Ga", "Ga", "As", "As", "As", "As", "As", "As", "Al", "Al", "Al", "Al", "Al", "Al", "As", "As", "As", "As", "As", "As", "Ga", "Ga", "Ga", "Ga", "Ga", "Ga", "As", "As", "As", "As", "As", "As", "Al", "Al", "Al", "Al", "Al", "Al", "As", "As", "As", "As", "As", "As", "Dy", "Dy", "Ga", "Ga", "Ga", "Dy", "Dy", "Ga", "As", "Dy", "As", "Ga", "Dy", "As", "Dy", "As", "Dy", "Dy", "Dy", "Dy", "Ga", "As", "As", "Dy", "Dy", "Dy", "As", "Dy", "Dy", "Dy", "Dy", "Dy", "As", "Dy", "Dy", "Dy", "Dy", "Dy", "Dy", "Dy", "Dy", "Dy", "Dy"], "cartesian_positions_angstrom": [[-3.673, 13.661, -17.107], [0.029, 11.023, -16.295], [-2.83, 8.42, -16.378], [1.939, 6.628, -16.011], [-6.515, 8.115, -15.991], [-1.348, 5.276, -15.104], [-4.159, 6.056, -15.242], [-5.234, 11.157, -15.542], [-1.12, 1.916, -14.652], [-2.701, 13.154, -14.523], [-0.38, 8.489, -13.727], [-2.474, 10.353, -14.242], [-5.465, 13.275, -13.619], [-3.565, 3.912, -12.682], [-6.458, 9.498, -13.338], [-4.248, 7.65, -12.838], [-1.587, 6.259, -12.228], [1.796, 9.445, -12.039], [-5.903, 5.408, -11.822], [0.421, 3.928, -12.088], [-4.2, 15.363, -11.999], [-4.111, 11.367, -11.831], [0.168, 7.829, -10.362], [2.102, 5.496, -10.069], [-2.031, 5.345, -9.92], [-6.052, 9.606, -10.118], [-2.079, 2.644, -9.838], [-2.082, 9.818, -10.19], [-5.923, 6.794, -9.803], [-0.021, 2.004, -8.63], [-0.122, 10.061, -8.539], [-3.983, 14.084, -8.6], [0.036, 5.828, -8.49], [-4.039, 10.111, -8.652], [-3.943, 6.088, -8.544], [3.963, 8.034, -7.139], [-0.007, 7.999, -7.057], [-3.985, 12.052, -7.157], [0.041, 3.863, -7.03], [-0.036, 12.118, -7.079], [-3.97, 8.109, -7.131], [-2.022, 12.051, -5.677], [-6.025, 8.034, -5.728], [2.06, 4.012, -5.678], [2.007, 8.027, -5.677], [-2.013, 3.998, -5.685], [-2.015, 8.037, -5.672], [-2.007, 10.037, -4.256], [-6.022, 6.022, -4.256], [-6.022, 10.037, -4.256], [2.007, 6.022, -4.256], [2.007, 10.037, -4.256], [-2.007, 6.022, -4.256], [0.0, 10.037, -2.844], [-4.015, 6.022, -2.844], [-4.015, 10.037, -2.844], [-4.015, 14.051, -2.844], [0.0, 2.007, -2.844], [0.0, 6.022, -2.844], [0.0, 12.044, -1.422], [-4.015, 8.029, -1.422], [-4.015, 12.044, -1.422], [0.0, 0.0, -1.422], [0.0, 4.015, -1.422], [0.0, 8.029, -1.422], [-2.007, 12.044, 0.0], [-6.022, 8.029, 0.0], [2.007, 4.015, 0.0], [2.007, 8.029, 0.0], [-2.007, 4.015, 0.0], [-2.007, 8.029, 0.0], [-2.007, 10.037, 1.411], [-6.022, 6.022, 1.411], [-6.022, 10.037, 1.411], [2.007, 6.022, 1.411], [2.007, 10.037, 1.411], [-2.007, 6.022, 1.411], [0.0, 10.037, 2.822], [-4.015, 6.022, 2.822], [-4.015, 10.037, 2.822], [-4.015, 14.051, 2.822], [0.0, 2.007, 2.822], [0.0, 6.022, 2.822], [0.0, 12.044, 4.245], [-4.015, 8.029, 4.245], [-4.015, 12.044, 4.245], [0.0, 0.0, 4.245], [0.0, 4.015, 4.245], [0.0, 8.029, 4.245], [-1.985, 12.039, 5.659], [-6.017, 8.037, 5.626], [1.983, 4.041, 5.665], [2.002, 8.049, 5.695], [-2.007, 3.992, 5.727], [-2.002, 7.979, 5.705], [-2.076, 14.075, 7.024], [-1.954, 10.011, 7.035], [1.977, 6.063, 7.096], [-5.961, 10.034, 6.998], [-2.069, 5.986, 7.189], [-1.872, 1.979, 7.138], [-4.164, 6.052, 8.588], [-4.025, 13.966, 8.489], [0.024, 10.064, 8.626], [-3.981, 10.286, 8.478], [-0.084, 5.866, 8.735], [0.234, 1.834, 8.613], [-5.998, 12.165, 9.7], [-1.917, 12.041, 9.831], [-0.348, 7.992, 9.965], [-4.691, 8.338, 9.746], [-4.309, 6.316, 11.328], [-1.675, 2.776, 10.318], [-3.429, 15.583, 10.74], [-2.58, 8.209, 11.397], [-4.01, 12.735, 11.71], [-1.183, 5.771, 12.326], [1.995, 8.304, 11.707], [-3.573, 4.045, 12.062], [-4.745, 10.014, 12.372], [0.689, 3.67, 12.421], [-0.455, 9.372, 12.776], [-6.405, 7.814, 13.56], [2.317, 6.069, 13.511], [-1.938, 12.829, 13.572], [-0.675, 1.668, 13.937], [-3.441, 7.433, 14.512], [-2.942, 4.219, 14.544], [-0.32, 7.382, 14.877], [-2.693, 10.201, 14.357], [-0.303, 4.737, 15.753], [-0.388, 10.197, 16.097], [-3.152, 14.902, 16.161], [2.562, 5.052, 16.245], [-1.86, 7.314, 17.639], [-3.666, 11.01, 16.778], [1.814, 7.786, 17.049], [-4.339, 5.313, 17.14], [-6.98, 10.122, 17.723], [-4.697, 8.227, 17.18], [-3.749, 9.204, 19.938], [-4.903, 13.158, 19.217], [-0.111, 9.265, 19.457], [-6.263, 7.248, 19.52], [-1.867, 3.454, 18.689], [0.158, 6.037, 20.291], [-1.844, 11.776, 19.671], [-1.116, 0.567, 20.328], [-3.388, 5.751, 20.782], [-6.789, 10.811, 21.097]]}, "structure_relaxed_in_r2scan": {"lattice_angstrom": [[4.015, 8.029, 0.0], [-8.029, 8.029, 0.0], [1.148, -0.135, 38.585]], "species": ["As", "Dy", "Dy", "Dy", "Dy", "Dy", "As", "Dy", "Dy", "Dy", "Dy", "As", "As", "Dy", "As", "Dy", "As", "As", "As", "Dy", "Dy", "Dy", "Dy", "Al", "Al", "Al", "Al", "Al", "Al", "As", "As", "As", "As", "As", "As", "Ga", "Ga", "Ga", "Ga", "Ga", "Ga", "As", "As", "As", "As", "As", "As", "Al", "Al", "Al", "Al", "Al", "Al", "As", "As", "As", "As", "As", "As", "Ga", "Ga", "Ga", "Ga", "Ga", "Ga", "As", "As", "As", "As", "As", "As", "Al", "Al", "Al", "Al", "Al", "Al", "As", "As", "As", "As", "As", "As", "Ga", "Ga", "Ga", "Ga", "Ga", "Ga", "As", "As", "As", "As", "As", "As", "Al", "Al", "Al", "Al", "Al", "Al", "As", "As", "As", "As", "As", "As", "Dy", "Dy", "Ga", "Ga", "Ga", "Dy", "Dy", "Ga", "As", "Dy", "As", "Ga", "Dy", "As", "Dy", "As", "Dy", "Dy", "Dy", "Dy", "Ga", "As", "As", "Dy", "Dy", "Dy", "As", "Dy", "Dy", "Dy", "Dy", "Dy", "As", "Dy", "Dy", "Dy", "Dy", "Dy", "Dy", "Dy", "Dy", "Dy", "Dy"], "cartesian_positions_angstrom": [[-4.617, 13.802, -17.053], [-0.091, 10.958, -16.29], [-2.886, 8.654, -16.33], [1.27, 6.788, -15.469], [-6.963, 8.111, -16.148], [-1.945, 5.463, -15.004], [-4.57, 6.519, -15.272], [-5.77, 11.276, -15.39], [-1.508, 1.965, -14.575], [-2.878, 13.011, -14.737], [-1.006, 9.042, -13.165], [-3.307, 10.291, -14.055], [-5.54, 13.263, -13.406], [-3.677, 4.084, -12.112], [-7.004, 9.376, -13.591], [-4.679, 8.014, -12.827], [-1.57, 6.245, -12.14], [1.734, 9.575, -11.916], [-6.074, 5.633, -12.06], [0.466, 3.73, -11.969], [-4.385, 15.434, -12.03], [-3.951, 11.598, -11.53], [0.212, 7.779, -10.326], [2.043, 5.49, -9.996], [-1.939, 5.326, -9.812], [-5.861, 9.571, -10.168], [-1.952, 2.6, -9.693], [-1.73, 10.018, -10.29], [-5.948, 6.747, -9.872], [0.162, 1.964, -8.623], [0.017, 10.029, -8.444], [-3.972, 14.047, -8.613], [0.055, 5.859, -8.358], [-3.807, 10.055, -8.735], [-3.965, 6.018, -8.578], [4.006, 8.002, -7.144], [0.019, 7.993, -6.986], [-3.909, 11.996, -7.2], [0.112, 3.831, -6.996], [-0.01, 12.103, -7.049], [-3.933, 8.074, -7.196], [-1.996, 12.044, -5.651], [-5.984, 8.04, -5.74], [2.129, 4.003, -5.67], [2.049, 8.025, -5.654], [-1.973, 3.995, -5.675], [-2.016, 8.033, -5.658], [-2.007, 10.037, -4.256], [-6.022, 6.022, -4.256], [-6.022, 10.037, -4.256], [2.007, 6.022, -4.256], [2.007, 10.037, -4.256], [-2.007, 6.022, -4.256], [0.0, 10.037, -2.844], [-4.015, 6.022, -2.844], [-4.015, 10.037, -2.844], [-4.015, 14.051, -2.844], [0.0, 2.007, -2.844], [0.0, 6.022, -2.844], [0.0, 12.044, -1.422], [-4.015, 8.029, -1.422], [-4.015, 12.044, -1.422], [0.0, 0.0, -1.422], [0.0, 4.015, -1.422], [0.0, 8.029, -1.422], [-2.007, 12.044, 0.0], [-6.022, 8.029, 0.0], [2.007, 4.015, 0.0], [2.007, 8.029, 0.0], [-2.007, 4.015, 0.0], [-2.007, 8.029, 0.0], [-2.007, 10.037, 1.411], [-6.022, 6.022, 1.411], [-6.022, 10.037, 1.411], [2.007, 6.022, 1.411], [2.007, 10.037, 1.411], [-2.007, 6.022, 1.411], [0.0, 10.037, 2.822], [-4.015, 6.022, 2.822], [-4.015, 10.037, 2.822], [-4.015, 14.051, 2.822], [0.0, 2.007, 2.822], [0.0, 6.022, 2.822], [0.0, 12.044, 4.245], [-4.015, 8.029, 4.245], [-4.015, 12.044, 4.245], [0.0, 0.0, 4.245], [0.0, 4.015, 4.245], [0.0, 8.029, 4.245], [-2.002, 11.998, 5.631], [-6.014, 8.032, 5.62], [1.99, 4.041, 5.664], [2.005, 8.046, 5.691], [-1.991, 3.976, 5.684], [-2.001, 7.979, 5.71], [-2.018, 14.038, 6.98], [-1.977, 10.008, 7.087], [2.012, 6.058, 7.1], [-5.971, 10.023, 7.023], [-2.039, 5.951, 7.145], [-1.879, 1.986, 7.148], [-4.1, 5.883, 8.453], [-3.962, 13.905, 8.456], [0.034, 10.071, 8.64], [-4.01, 10.196, 8.551], [-0.052, 5.852, 8.695], [0.212, 1.817, 8.606], [-5.984, 12.146, 9.666], [-1.915, 12.078, 9.877], [-0.334, 7.971, 9.935], [-4.542, 8.042, 9.587], [-4.539, 6.726, 11.69], [-1.659, 2.847, 10.326], [-3.46, 15.585, 10.718], [-2.532, 8.338, 11.283], [-4.042, 12.841, 11.73], [-1.164, 5.818, 12.334], [2.048, 8.427, 11.756], [-3.618, 4.331, 11.961], [-4.614, 10.119, 12.368], [0.704, 3.672, 12.204], [-0.438, 9.528, 12.678], [-6.228, 7.878, 13.451], [2.214, 6.075, 13.572], [-1.944, 12.878, 13.585], [-0.688, 1.887, 13.954], [-3.38, 7.534, 14.534], [-2.867, 4.288, 14.425], [-0.241, 7.506, 14.81], [-2.64, 10.266, 14.379], [-0.575, 4.997, 16.128], [-0.254, 10.333, 16.014], [-3.175, 14.879, 16.03], [2.39, 4.985, 16.272], [-1.899, 7.738, 17.566], [-3.534, 11.175, 16.838], [1.899, 7.836, 17.061], [-4.237, 5.35, 17.133], [-7.008, 10.134, 17.579], [-4.748, 8.34, 17.03], [-4.112, 9.379, 19.758], [-5.172, 12.95, 19.192], [-0.109, 9.471, 19.398], [-6.279, 6.995, 19.187], [-1.856, 3.362, 18.836], [0.012, 6.188, 19.989], [-1.885, 11.858, 19.991], [-1.018, 0.335, 20.344], [-3.278, 5.932, 20.515], [-7.371, 11.006, 21.019]]}}, {"contact_face": "(10-10)", "contact_strains_percent": [4.2, 1.5], "area_angstrom2": 64.5, "formula": "Al16As38Dy31Ga16", "electron_barrier_eV": 0.41, "hole_barrier_eV": 1.33, "interface_energy_J_per_m2": -2.82, "rough_electron_barriers_at_the_semiconductors_upper_and_lower_faces_from_the_field_in_its_middle_eV": [0.34, 0.47], "k_mesh": [6, 2, 1], "largest_force_eV_per_angstrom": 0.1, "relaxation_settled": true, "thickest_mixed_layer_angstrom": 5.7, "contact_atoms": 31, "contact_atoms_over_3.6_angstrom_from_the_semiconductors": 3, "structure_from_the_learned_potential": {"lattice_angstrom": [[4.015, 4.015, 0.0], [-8.029, 8.029, 0.0], [-0.804, 3.948, 39.014]], "species": ["Dy", "Dy", "Dy", "As", "As", "Dy", "Dy", "As", "Dy", "Dy", "Dy", "As", "As", "As", "Al", "Dy", "Al", "Al", "Al", "As", "As", "As", "As", "Ga", "Ga", "Ga", "Ga", "As", "As", "As", "As", "Al", "Al", "Al", "Al", "As", "As", "As", "As", "Ga", "Ga", "Ga", "Ga", "As", "As", "As", "As", "Al", "Al", "Al", "Al", "As", "As", "As", "As", "Ga", "Ga", "Ga", "Ga", "As", "As", "As", "As", "Al", "Al", "Al", "Al", "As", "As", "As", "As", "Dy", "Dy", "Dy", "Ga", "Ga", "Dy", "Dy", "Dy", "As", "As", "Ga", "Dy", "Ga", "As", "As", "Dy", "Dy", "Dy", "Dy", "Dy", "Dy", "Dy", "Dy", "Dy", "Dy", "Dy", "Dy", "Dy", "Dy", "Dy"], "cartesian_positions_angstrom": [[0.466, 6.073, -17.421], [-1.744, 8.66, -15.67], [1.877, 4.067, -14.738], [-0.792, 5.573, -14.934], [-7.671, 6.95, -15.739], [-2.631, 3.521, -14.43], [-3.549, 6.639, -13.477], [-1.108, 8.34, -12.919], [0.431, 1.486, -12.871], [-3.583, 9.966, -12.743], [-0.322, 5.44, -12.008], [-1.696, 2.964, -11.855], [2.177, 3.603, -11.744], [-5.686, 7.781, -11.488], [-2.383, 7.472, -10.763], [-3.474, 4.549, -10.5], [-5.899, 9.791, -10.004], [2.157, 5.494, -9.939], [-2.089, 9.943, -9.737], [-0.069, 5.941, -8.887], [0.107, 1.913, -8.583], [-4.014, 6.206, -8.434], [-4.08, 10.093, -8.402], [-0.002, 4.04, -7.219], [0.021, 8.022, -7.197], [-4.026, 8.114, -6.96], [-0.018, 0.054, -7.005], [-1.953, 8.02, -5.69], [-6.044, 8.034, -5.615], [1.953, 4.031, -5.687], [-1.994, 4.0, -5.746], [-2.007, 6.022, -4.256], [-2.007, 10.037, -4.256], [2.007, 2.007, -4.256], [2.007, 6.022, -4.256], [0.0, 6.022, -2.844], [-4.015, 6.022, -2.844], [-4.015, 10.037, -2.844], [0.0, 2.007, -2.844], [0.0, 8.029, -1.422], [-4.015, 8.029, -1.422], [0.0, 0.0, -1.422], [0.0, 4.015, -1.422], [-2.007, 8.029, 0.0], [-6.022, 8.029, 0.0], [2.007, 4.015, 0.0], [-2.007, 4.015, 0.0], [-2.007, 6.022, 1.411], [-2.007, 10.037, 1.411], [2.007, 2.007, 1.411], [2.007, 6.022, 1.411], [0.0, 6.022, 2.822], [-4.015, 6.022, 2.822], [-4.015, 10.037, 2.822], [0.0, 2.007, 2.822], [0.0, 8.029, 4.245], [-4.015, 8.029, 4.245], [0.0, 0.0, 4.245], [0.0, 4.015, 4.245], [-1.991, 7.922, 5.709], [-6.032, 8.023, 5.64], [2.006, 4.114, 5.726], [-2.01, 4.005, 5.661], [-1.95, 10.001, 6.969], [-1.971, 5.876, 7.184], [2.017, 2.023, 6.964], [-2.048, 2.15, 7.198], [-4.052, 6.015, 8.57], [0.004, 5.926, 8.817], [-3.938, 10.048, 8.513], [0.027, 2.059, 8.691], [-1.924, 7.954, 9.578], [-5.901, 8.108, 9.464], [2.146, 3.998, 9.364], [-2.965, 6.052, 11.675], [-5.615, 6.105, 11.523], [-0.514, 8.083, 13.288], [-3.988, 12.152, 12.492], [-0.666, 4.126, 11.481], [-6.132, 10.299, 11.731], [-2.564, 6.346, 14.451], [1.611, 5.954, 12.825], [-4.384, 8.327, 13.067], [2.173, 7.757, 14.718], [-5.132, 12.961, 15.108], [-2.383, 10.225, 13.932], [-6.978, 10.933, 14.399], [-0.002, 5.845, 15.919], [-2.561, 12.083, 16.01], [3.164, 6.632, 17.462], [0.588, 9.111, 17.049], [-2.92, 8.598, 16.316], [-5.252, 10.894, 17.811], [0.79, 4.905, 19.511], [-1.718, 7.34, 19.256], [-3.704, 13.51, 20.426], [1.728, 7.788, 20.518], [-1.596, 11.186, 18.923], [-6.139, 12.532, 23.019], [-1.035, 6.383, 22.417], [-3.862, 9.717, 21.517]]}, "structure_relaxed_in_r2scan": {"lattice_angstrom": [[4.015, 4.015, 0.0], [-8.029, 8.029, 0.0], [-0.761, 3.773, 38.76]], "species": ["Dy", "Dy", "Dy", "As", "As", "Dy", "Dy", "As", "Dy", "Dy", "Dy", "As", "As", "As", "Al", "Dy", "Al", "Al", "Al", "As", "As", "As", "As", "Ga", "Ga", "Ga", "Ga", "As", "As", "As", "As", "Al", "Al", "Al", "Al", "As", "As", "As", "As", "Ga", "Ga", "Ga", "Ga", "As", "As", "As", "As", "Al", "Al", "Al", "Al", "As", "As", "As", "As", "Ga", "Ga", "Ga", "Ga", "As", "As", "As", "As", "Al", "Al", "Al", "Al", "As", "As", "As", "As", "Dy", "Dy", "Dy", "Ga", "Ga", "Dy", "Dy", "Dy", "As", "As", "Ga", "Dy", "Ga", "As", "As", "Dy", "Dy", "Dy", "Dy", "Dy", "Dy", "Dy", "Dy", "Dy", "Dy", "Dy", "Dy", "Dy", "Dy", "Dy"], "cartesian_positions_angstrom": [[0.44, 6.094, -17.33], [-1.754, 8.745, -15.618], [1.863, 4.07, -14.687], [-0.776, 5.545, -14.819], [-7.614, 7.101, -15.527], [-2.643, 3.529, -14.441], [-3.544, 6.682, -13.477], [-1.066, 8.363, -12.866], [0.46, 1.443, -12.939], [-3.612, 9.898, -12.684], [-0.314, 5.457, -11.941], [-1.666, 2.95, -11.88], [2.123, 3.593, -11.688], [-5.74, 7.777, -11.458], [-2.38, 7.483, -10.788], [-3.443, 4.494, -10.484], [-5.95, 9.768, -9.991], [2.143, 5.505, -9.936], [-2.078, 9.933, -9.736], [-0.07, 5.947, -8.826], [0.075, 1.914, -8.558], [-3.992, 6.183, -8.437], [-4.096, 10.076, -8.413], [0.012, 4.03, -7.21], [0.023, 8.009, -7.202], [-4.025, 8.101, -6.974], [-0.027, 0.028, -7.015], [-1.955, 8.024, -5.68], [-6.047, 8.03, -5.618], [1.96, 4.024, -5.664], [-1.994, 4.002, -5.732], [-2.007, 6.022, -4.256], [-2.007, 10.037, -4.256], [2.007, 2.007, -4.256], [2.007, 6.022, -4.256], [0.0, 6.022, -2.844], [-4.015, 6.022, -2.844], [-4.015, 10.037, -2.844], [0.0, 2.007, -2.844], [0.0, 8.029, -1.422], [-4.015, 8.029, -1.422], [0.0, 0.0, -1.422], [0.0, 4.015, -1.422], [-2.007, 8.029, 0.0], [-6.022, 8.029, 0.0], [2.007, 4.015, 0.0], [-2.007, 4.015, 0.0], [-2.007, 6.022, 1.411], [-2.007, 10.037, 1.411], [2.007, 2.007, 1.411], [2.007, 6.022, 1.411], [0.0, 6.022, 2.822], [-4.015, 6.022, 2.822], [-4.015, 10.037, 2.822], [0.0, 2.007, 2.822], [0.0, 8.029, 4.245], [-4.015, 8.029, 4.245], [0.0, 0.0, 4.245], [0.0, 4.015, 4.245], [-1.994, 7.937, 5.694], [-6.026, 8.016, 5.616], [2.001, 4.096, 5.712], [-2.01, 4.01, 5.651], [-1.943, 10.014, 6.974], [-1.966, 5.892, 7.181], [2.025, 2.001, 6.963], [-2.042, 2.137, 7.186], [-4.05, 6.059, 8.554], [0.002, 5.945, 8.767], [-3.94, 10.058, 8.503], [0.062, 2.022, 8.648], [-1.863, 8.001, 9.651], [-5.868, 8.126, 9.536], [2.107, 3.995, 9.43], [-3.023, 6.098, 11.662], [-5.72, 6.167, 11.557], [-0.557, 8.096, 13.27], [-3.965, 12.209, 12.547], [-0.678, 4.286, 11.688], [-6.116, 10.38, 11.75], [-2.612, 6.32, 14.403], [1.604, 6.042, 12.766], [-4.456, 8.347, 13.144], [2.149, 7.735, 14.738], [-5.104, 12.933, 15.137], [-2.402, 10.205, 13.971], [-6.976, 10.94, 14.456], [-0.026, 5.844, 15.89], [-2.565, 12.116, 16.036], [3.204, 6.622, 17.422], [0.56, 9.092, 17.009], [-2.928, 8.578, 16.3], [-5.207, 10.887, 17.863], [0.725, 5.018, 19.333], [-1.817, 7.39, 19.192], [-3.671, 13.652, 20.364], [1.771, 7.788, 20.328], [-1.617, 11.197, 18.936], [-6.009, 12.461, 22.863], [-0.928, 6.209, 22.262], [-3.879, 9.633, 21.344]]}}], "notes_on_the_results": {"notes": ["in cells 1 and 2 the two interfaces together are rich in the semiconductor's anions, as the search could choose among a face's endings and add atoms; a real contact with fewer to draw on could have another barrier", "a thin film of so reactive a metal may not keep the strain whose energy is taken out of the interface energy, and that strain energy is worth about 0.05 J/m², or 2% of the interface energy", "in cell 2 part of the thin contact has sheared or left its crystal's sites, and the interface energy includes what that gained", "in all of its cells the two crystals have mixed, so the interface isn't abrupt: the barrier there is that of the mixed layer found, and not of the contact's own crystal and face, and the interface energy includes the heat of that reaction, as far as this thin cell and short search let it go", "the search could add or remove atoms at the chemical potentials given, as if from a reservoir, and the interface energy includes what that gained; had the two crystals been their only source, with pure elements left over or the alloy's proportions shifted, the same cells would give −2.57 J/m², or less if those elements reacted in turn", "in cell 1 the thin contact has sheared, changed its structure or lost its order, as most atoms in its middle have left its crystal's sites, and the interface energy includes what that gained", "along (001) this ordered alloy is a stack of pure planes, and the search tried only three of each face's four endings, so which parent compound's layer meets the contact, and a surplus of up to a plane, may come from that limit or from only a slight preference", "the builds before hold a lanthanide's 4f shell in the core by pslibrary's PAW files with an added f projector; that projector was set by agreement with VASP, so a repeat in VASP isn't wholly independent"]}, "run_times": ["structure search with the learned potential PET-MAD, 3 runs (101 to 150 atoms): 327 to 406 s each on 16 vCPUs (Intel Xeon).", "r²SCAN relaxation in our DFT code, 2 runs (101 to 150 atoms): 418 to 877 s each on 16 vCPUs (AMD EPYC).", "r²SCAN single point in our DFT code (150 atoms): 1,911 s on 60 vCPUs (Intel Xeon).", "r²SCAN single point in our DFT code (101 atoms): 116 s on 16 vCPUs (AMD EPYC).", "r²SCAN relaxation of the bulk contact, strained and unstrained, in our DFT code, 2 runs (2 atoms): 49 to 51 s each on 4 vCPUs (Intel Xeon)."]}